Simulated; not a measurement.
{"formula": "ZrCoNiSi2", "space_group": "I-4m2", "property": "magnetic ground state among collinear orders", "method": {"name": "r²SCAN", "program": "dft", "known_error": "On metals of V to Ni other than oxides and halides in our tests, it told rightly whether a magnet has a net moment or is an antiferromagnet in 82 of 96, made strong magnets' net moments 14% too large on average, and gave moments to 13 of 22 that have no magnetic order. Its competing phases and elements may have used any of our builds. Put on one zero, their energies agreed within 0.13 meV per atom in nine of ten, but about one magnetic run in fifty ended in another state."}, "notes": ["The moments are spins alone, and a site's is that within a sphere whose radius is about 0.4 of its atom's shortest bond.", "Plain r²SCAN's moments in the antiferromagnetic metals that we tested were about right where the measured ones are large, but 1 to 2 μB too high where those are about 2 μB or less. Plain r²SCAN also gives moments, small or large, to many metals that have no magnetic order."], "caution": "Some of these results are doubtful; see the notes after them.", "values": {"magnetic_order": "antiferromagnetic", "kind_of_order_is_decided_in_this_method": true, "net_moment_μB_per_formula_unit": 0.0, "site_moments_μB": {"Zr": [0.1, -0.1, 0.0], "Co": [0.98, -0.98], "Ni": [0.28, -0.28]}, "list_of_orders": [{"order": "the ground state's order (spins opposed in none of the Co–Co pairs at 3.76 Å and half at 5.49 Å)", "energy_meV_per_magnetic_atom": -9.7}, {"order": "spins opposed in none of the Co–Co pairs at 3.76 Å and all at 5.49 Å", "energy_meV_per_magnetic_atom": -1.3}, {"order": "spins opposed in all of the Co–Co pairs at 3.76 Å and half at 5.49 Å", "energy_meV_per_magnetic_atom": -1.2}, {"order": "parallel spins", "energy_meV_per_magnetic_atom": 0}]}, "structure": {"cell": {"a": 3.759, "c": 9.598}, "sites": [["Zr", "2a", 0, 0, 0], ["Co", "2c", 0, 0.5, 0.25], ["Ni", "2d", 0, 0.5, 0.75], ["Si", "4e", 0, 0, 0.3778]], "relaxed_in": "r²SCAN", "starting_structure": "a calculated one from the Alexandria database"}, "ground_state": {"method": "r²SCAN", "program": "dft", "energy_above_hull_meV_per_atom": 0}, "notes_on_the_results": {"notes": ["By their coarse meshes of k-points, the list's energies can be several meV off.", "Spins are parallel out to 5.32 Å, and opposed in half of the Co–Co pairs at 5.49 Å and in none at 7.52 Å. The spins form (001) layers 4.8 Å apart, two up and two down.", "This is the lowest state found from eight collinear starts. The list's distances and energies, per Co, are from rougher runs with fewer k-points, on the structure relaxed from parallel spins. With the full k-points, and relaxed only where that promised a gain, this state lies 6.1 meV per Co below parallel spins. Relaxing this order promised next to no gain, so its structure is the one to which the parallel start relaxed. The list leaves out further states, from +36 up."]}}